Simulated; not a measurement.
{"formula": "SrNpAs2", "space_group": "R-3m", "property": "Bader charges", "method": {"name": "r²SCAN+rVV10, with Bader's analysis of the density", "program": "our DFT code", "known_error": "In our tests on over 100 crystals, our DFT code's and VASP's mean charges of an element differed by 0.01 e in the median, and by about 0.3 e at most, in perchlorates, where our DFT code's match a calculation with all the electrons."}, "notes": ["A Bader charge is not an oxidation state: in a salt it's usually smaller, and in an alloy it also counts how the atoms share the space.", "Our own script averages the atoms' charges, and gives any maximum of the density on a bond between two like atoms of a non-metal or metalloid to those atoms.", "Electrons between the atoms, as in an electride, count as an atom's unless the density has a maximum there.", "The values leave out spin–orbit coupling.", "The remaining notes are on the crystal's structure and ground state.", "A partly filled 5f shell has several states in r²SCAN, and a calculation can end in one that is up to 0.1 eV per atom above the lowest, with another gap and another ranking of the magnetic orders. In our tests, r²SCAN's volumes for metals with moments on uranium, plutonium or americium ran from 6% too small to 15% too large.", "The ground state's moments on neptunium are the spins alone, without the orbital moments that spin–orbit coupling brings. The real moments on neptunium, and their order, may be quite different, and in many such metals they vanish.", "DFT can miss strong correlation in the 5f bands of neptunium, so the real states at the Fermi level may be quite different.", "r²SCAN+rVV10 can give a metal moments that are too large, or that the real one lacks, and can choose the wrong order."], "caution": "The crystal's structure or ground state is in some doubt; see the notes after the results.", "structure": {"cell": {"a": 4.232, "c": 21.498}, "sites": [["Sr", "3a", 0, 0, 0], ["Np", "3b", 0, 0, 0.5], ["As", "6c", 0, 0, 0.24]], "relaxed_in": "r²SCAN+rVV10", "starting_structure": "a calculated one from the Open Quantum Materials Database"}, "values": {"mean_charges_e": {"Sr": 1.42, "Np": 1.66, "As": -1.54}, "mean_basin_volumes_Å3": {"Sr": 19.7, "Np": 21.8, "As": 34.8}}, "ground_state": {"method": "r²SCAN+rVV10", "program": "our DFT code", "energy_above_hull_meV_per_atom": 0, "magnetic_order": "antiferromagnetic", "kind_of_order_is_decided_in_this_method": false}, "notes_on_the_results": {"notes": ["The remaining notes are on the crystal's structure and ground state.", "The magnetic order is undecided, since the lowest states are too close to rank with confidence.", "Spin–orbit coupling takes the ground state's density of states at the Fermi level from 0.32 to 0.59 per eV per atom. So large a change may come from a sharp peak, and is then unreliable."]}, "run_times": {"this_property": ["Our DFT code, r²SCAN+rVV10 single point with Bader charges (8 atoms, 1,024 k-points, spin-polarised): 36 s on 16 vCPUs (Intel Xeon)."]}}